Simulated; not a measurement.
{"formula": "MnRh2As", "space_group": "Immm", "property": "magnetic ground state among collinear orders", "method": {"name": "r²SCAN", "program": "dft", "known_error": "On metals of V to Ni other than oxides and halides in our tests, it told rightly whether a magnet has a net moment or is an antiferromagnet in 82 of 96, made strong magnets' net moments 14% too large on average, and gave moments to 13 of 22 that have no magnetic order. Its competing phases and elements may have used any of our builds. Put on one zero, their energies agreed within 0.13 meV per atom in nine of ten, but about one magnetic run in fifty ended in another state."}, "notes": ["The moments are spins alone, and a site's is that within a sphere whose radius is about 0.4 of its atom's shortest bond.", "The polarisation is averaged over about 0.1 eV.", "Moments that are too large can reverse the polarisation's sign, as they do in iron.", "In our tests r²SCAN made most magnetic metals' net moments too large, a few by over half. A weak moment can be several times too large, and even a large one may not be real."], "caution": "Some of these results are doubtful; see the notes after them.", "structure": {"cell": {"a": 3.825, "b": 4.206, "c": 7.025}, "sites": [["Mn", "2a", 0, 0, 0], ["Rh", "4j", 0.5, 0, 0.273], ["As", "2c", 0.5, 0.5, 0]], "relaxed_in": "r²SCAN", "starting_structure": "a calculated one from the Alexandria database"}, "values": {"magnetic_order": "ferromagnetic", "kind_of_order_is_decided_in_this_method": true, "net_moment_μB_per_formula_unit": 4.33, "magnetisation_T": 0.89, "site_moments_μB": {"Mn": 3.88, "Rh": 0.21}, "spin_polarisation_at_fermi_level_percent": 40, "list_of_orders": [{"order": "parallel spins", "energy_meV_per_magnetic_atom": 0}, {"order": "spins opposed in none of the Mn–Mn pairs at 3.83 Å, half at 4.20 Å and half at 7.03 Å", "energy_meV_per_magnetic_atom": 30}, {"order": "spins opposed in all of the Mn–Mn pairs at 3.83 Å, all at 4.20 Å and all at 7.03 Å", "energy_meV_per_magnetic_atom": 56}, {"order": "spins opposed in none of the Mn–Mn pairs at 3.83 Å, all at 4.20 Å and none at 7.03 Å", "energy_meV_per_magnetic_atom": 59}]}, "ground_state": {"method": "r²SCAN", "program": "dft", "energy_above_hull_meV_per_atom": 105}, "notes_on_the_results": {"notes": ["By their coarse meshes of k-points, the list's energies can be several meV off.", "This is the lowest state found from nine collinear starts. The list's distances and energies, per Mn, are from rougher runs with fewer k-points, on the structure relaxed from parallel spins. With the two compared states relaxed and with the full k-points, the best other state of short period (spins opposed in none of the pairs at 3.83 Å, all at 4.20 Å and all at 7.03 Å) lies 62 meV per Mn higher. An order that turns over less often, as with two layers up and two down, or unevenly, as with one spin in four, lies closer to parallel spins, at +30 meV per Mn with the full k-points, but isn't counted as the best other state. At least one more order whose period is longer than the shortest in its direction lies closer too, and isn't counted either. The list leaves out further states, from +69 up."]}}